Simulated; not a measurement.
{"title": "Al(CH₃)₃(g) + H* → Al(CH₃)₂* + CH₄(g), at a surface P atom on H-covered InP(001)-2×2", "sort": "exchange with a surface group", "process": "epitaxy on InP from the vapour, or its doping, pretreatment or contamination", "equation": "Al(CH₃)₃(g) + H* → Al(CH₃)₂* + CH₄(g)", "surface": "H-covered InP(001)-2×2: rows of P dimers. One atom of each dimer bears H. The site is a surface P atom. In the equation, * marks a group on the surface.", "molecules": ["trimethylaluminium"], "series": [{"series": "exchange with a surface group, as the reaction changes (crystal: InP; face: (001)-2×2; cover of the other sites: H; at a surface P atom)", "what_changes": "the reaction", "here": "Al(CH₃)₃(g) + H* → Al(CH₃)₂* + CH₄(g)"}, {"series": "exchange with a surface group, as the crystal changes (reaction: Al(CH₃)₃(g) + H* → Al(CH₃)₂* + CH₄(g); face: (001)-2×2; cover of the other sites: H; at a surface P atom)", "what_changes": "the crystal", "here": "InP"}], "method": {"slab": "The slab has 7 atomic layers, and was built at the bulk's r²SCAN+rVV10 lattice constants. Its lowest two layers are held, as is the underside's ending of H on three dangling bonds in four. The top's reconstruction and cover were chosen, and weren't tested against others. For this record DFT relaxed all but the 28 held atoms of the slab's 72 (In₂₄P₃₂H₁₆), in a periodic cell of 11.77 by 11.77 Å at 90° (1.39 nm²) that is 27.5 Å high.", "dft": "Plane-wave PAW DFT in our DFT code, with a cutoff of 510 eV (around which the plane waves fade out), a 2×2 mesh of k-points shifted from Γ by 0.5 and 0.5 of a step, Gaussian smearing of 0.02 eV and a dipole correction. Each gas is one molecule in a box, at the same cutoff. Structures were converged on r²SCAN+rVV10's own forces, to 0.03 eV/Å unless a doubt says otherwise, by our optimiser, in which a learned potential only chooses the next point. Each energy is then a single point with a search for lower electronic states, magnetic ones included. The values in HSE06-D3(BJ), rev-vdW-DF2, RPBE and ωB97M-V are such single points on r²SCAN+rVV10's structures, and not those methods' own minima or saddles. RPBE has no dispersion term, so can put a state that dispersion binds, as it does a large adsorbed molecule, far too high.", "search": "Paths were searched with the potential PET-MAD (PET-MAD-S 1.6, learned from r²SCAN without spin), with D3(BJ) added. From 1 choice of reacting atoms it relaxed 135 poses with the bonds half made, tried to climb from 17 of them to saddles, and drove the bonds from 10 other starts, and found 11 paths, repeats included. 2 of the lowest paths were then tried in DFT. The record gives one that runs downhill from the gas if there is one, and otherwise the lowest, preferring those without side reactions. Each saddle has a negative curvature in DFT, and was followed down on both sides. A lower path, or another reaction altogether, may exist. Any barrier between the gas and the path's start wasn't searched for in DFT.", "zero_point_terms": "They are harmonic, from the vibrations of 18 atoms at and around the reacting bonds, with all the others held. Each is for r²SCAN+rVV10's own states, and needn't suit a method whose value is between others.", "warnings": "The optimiser's points go through the program's interface for dynamics, which can warn of a trajectory's energy whenever the search jumps to an unrelated structure. A real change of electronic state at a given structure shows against its single point, and is then listed as a doubt."}, "known_errors": ["This sort of step hasn't been checked against measurements. Where 17 of our saddles' energies from the gas were set against experiments, mostly for small molecules on silicon and metals, r²SCAN+rVV10 was off by 0.38 eV on average (70% of their mean size), and too low in 16. On the same structures the error was 0.30 eV (55%) in rev-vdW-DF2, 0.28 eV (51%) in RPBE.", "In 94 random steps of this kind, a second search with two to four times the tries found a path more than 0.1 eV lower, or one with no barrier, in 6, where barriers averaged 1.0 eV. Six slower ones hadn't ended, and neither search can find a mechanism that wasn't among its routes.", "On our structures, mostly of non-metals, VASP's single points repeated 133 of r²SCAN+rVV10's barriers to 0.008 eV on average (1% of their mean size), and 159 reaction energies to 0.012 eV (1%). A finer k-mesh moved such values by under 0.01 eV on average (under 1%), and by 0.17 eV at most.", "Energies are electronic ones, extrapolated to no smearing, with no zero-point, thermal or entropy terms and no spin–orbit coupling. They hold for this slab and coverage, and the slab's size wasn't varied for this case."], "reacting_bonds": {"site_and_mechanism": "the molecule's C atom bonds to the surface group's H atom, and the rest of the molecule stays on the surface", "bonds_to_form": ["C74–H71"], "bonds_to_break": ["Al73–C74", "P4–H71"], "pairs_that_the_search_drew_together": ["Al73–P4"]}, "outcome": "One saddle was found on the path.", "values": [{"quantity": "barrier", "definition": "The energy of the saddle less that of the path's start.", "eV": {"r²SCAN+rVV10": 0.88, "HSE06-D3(BJ)": 0.91, "rev-vdW-DF2": 0.83, "RPBE": 0.7, "ωB97M-V": 1.18}, "agreement": "The slab's 4 methods with dispersion span 0.35 eV, or 40% of r²SCAN+rVV10's value.", "zero_point_term_to_add_eV": {"r²SCAN+rVV10": -0.05}}, {"quantity": "saddle's energy from the gas", "definition": "The energy of the saddle less that of the reactants apart. It's negative where the saddle lies below the gas's level.", "eV": {"r²SCAN+rVV10": -0.23, "HSE06-D3(BJ)": -0.37, "rev-vdW-DF2": -0.14, "RPBE": 0.51, "ωB97M-V": 0.05}, "agreement": "The slab's 4 methods with dispersion disagree on the sign, and span 0.42 eV, or 183% of r²SCAN+rVV10's value. RPBE, without dispersion, has the opposite sign to r²SCAN+rVV10.", "zero_point_term_to_add_eV": {"r²SCAN+rVV10": -0.01}}, {"quantity": "reverse barrier", "definition": "The energy of the saddle less that of the path's end.", "eV": {"r²SCAN+rVV10": 0.95, "HSE06-D3(BJ)": 0.97, "rev-vdW-DF2": 0.96, "RPBE": 0.95, "ωB97M-V": 1.2}, "agreement": "The slab's 4 methods with dispersion span 0.25 eV, or 26% of r²SCAN+rVV10's value.", "zero_point_term_to_add_eV": {"r²SCAN+rVV10": -0.14}}, {"quantity": "adsorption energy", "definition": "The energy of the path's start less that of the reactants apart. It's negative where the gas binds, before it reacts. Only places near the reacting sites were searched.", "eV": {"r²SCAN+rVV10": -1.11, "HSE06-D3(BJ)": -1.28, "rev-vdW-DF2": -0.97, "RPBE": -0.19, "ωB97M-V": -1.13}, "agreement": "The slab's 4 methods with dispersion agree on the sign, and span 0.31 eV, or 28% of r²SCAN+rVV10's value. RPBE, without dispersion, has the same sign as r²SCAN+rVV10.", "zero_point_term_to_add_eV": {"r²SCAN+rVV10": 0.04}}, {"quantity": "reaction energy", "definition": "The energy of the products apart less that of the reactants apart. It's negative where the step releases energy. The surface after was relaxed from this path's end, and may not be in its lowest form.", "eV": {"r²SCAN+rVV10": -0.98, "HSE06-D3(BJ)": -1.1, "rev-vdW-DF2": -0.93, "RPBE": -0.49, "ωB97M-V": -0.9}, "agreement": "The slab's 4 methods with dispersion agree on the sign, and span 0.20 eV, or 20% of r²SCAN+rVV10's value. RPBE, without dispersion, has the same sign as r²SCAN+rVV10.", "zero_point_term_to_add_eV": {"r²SCAN+rVV10": 0.08}}, {"quantity": "reaction energy to the lowest product found", "definition": "The same equation's energy, to the lowest product of a separate search over sites and conformers, which a learned potential proposed and DFT relaxed. No path to that product was calculated. This case's series take this value. In it P4 is bonded to P5, Al73, In14 and In12; P5 is bonded to P4, Al73, In16 and In13; Al73 is bonded to C82, C78, P4 and P5.", "eV": {"r²SCAN+rVV10": -1.52, "HSE06-D3(BJ)": -1.66, "rev-vdW-DF2": -1.41, "RPBE": -1.08, "ωB97M-V": -1.42}, "agreement": "The slab's 4 methods with dispersion agree on the sign, and span 0.25 eV, or 16% of r²SCAN+rVV10's value. RPBE, without dispersion, has the same sign as r²SCAN+rVV10."}, {"quantity": "reaction energy before anything leaves", "definition": "The energy of the path's end less that of the reactants apart.", "eV": {"r²SCAN+rVV10": -1.19, "HSE06-D3(BJ)": -1.34, "rev-vdW-DF2": -1.1, "RPBE": -0.44, "ωB97M-V": -1.15}, "agreement": "The slab's 4 methods with dispersion agree on the sign, and span 0.24 eV, or 20% of r²SCAN+rVV10's value. RPBE, without dispersion, has the same sign as r²SCAN+rVV10.", "zero_point_term_to_add_eV": {"r²SCAN+rVV10": 0.13}}, {"quantity": "desorption energy of what leaves", "definition": "The energy of the products apart less that of the path's end. It includes the surface's relaxation afterwards, and no barrier to it was searched for.", "eV": {"r²SCAN+rVV10": 0.21, "HSE06-D3(BJ)": 0.24, "rev-vdW-DF2": 0.17, "RPBE": -0.05, "ωB97M-V": 0.24}, "agreement": "The slab's 4 methods with dispersion agree on the sign, and span 0.07 eV, or 33% of r²SCAN+rVV10's value. RPBE, without dispersion, has the opposite sign to r²SCAN+rVV10.", "zero_point_term_to_add_eV": {"r²SCAN+rVV10": -0.05}}], "rate_constants": {"about": "log₁₀ of rates in s⁻¹ over one saddle at one site, by harmonic transition-state theory. Each takes its method's energies, and r²SCAN+rVV10's quantum vibrations of the atoms that the zero-point terms cover, with those under 50 cm⁻¹ raised to that. The spread is that of the methods with dispersion. It isn't the whole error, since tunnelling, other paths, anharmonic motion and the other atoms' entropy are left out. None is given where a barrier is too low for the theory, or from a molecule that the method binds by under 3kT. They haven't been checked against measurements, and aren't rates of growth or etching.", "tables": [{"of": "From the gas over the saddle. It's for a free site and an ideal gas at 1 Torr, and holds while adsorbed molecules mostly desorb again. None is given where they would mostly fill the site.", "rates": [{"celsius": 400, "log10_per_second": {"r²SCAN+rVV10": 1.8, "HSE06-D3(BJ)": 2.8, "rev-vdW-DF2": 1.1, "RPBE": -3.8, "ωB97M-V": -0.4}, "spread_in_decades": 3.2}, {"celsius": 550, "log10_per_second": {"r²SCAN+rVV10": 1.5, "HSE06-D3(BJ)": 2.4, "rev-vdW-DF2": 1.0, "RPBE": -3.0, "ωB97M-V": -0.2}, "spread_in_decades": 2.6}, {"celsius": 700, "log10_per_second": {"r²SCAN+rVV10": 1.4, "HSE06-D3(BJ)": 2.1, "rev-vdW-DF2": 0.9, "RPBE": -2.4, "ωB97M-V": -0.1}, "spread_in_decades": 2.2}]}, {"of": "From the path's start over the saddle. The molecule can desorb instead, so this doesn't rank gases by how readily they react.", "rates": [{"celsius": 400, "log10_per_second": {"r²SCAN+rVV10": 6.5, "HSE06-D3(BJ)": 6.2, "rev-vdW-DF2": 6.8, "RPBE": null, "ωB97M-V": 4.2}, "spread_in_decades": 2.6}, {"celsius": 550, "log10_per_second": {"r²SCAN+rVV10": 7.6, "HSE06-D3(BJ)": 7.4, "rev-vdW-DF2": 7.9, "RPBE": null, "ωB97M-V": 5.7}, "spread_in_decades": 2.2}, {"celsius": 700, "log10_per_second": {"r²SCAN+rVV10": 8.4, "HSE06-D3(BJ)": 8.2, "rev-vdW-DF2": 8.6, "RPBE": null, "ωB97M-V": 6.8}, "spread_in_decades": 1.8}]}, {"of": "Backwards from the path's end over the saddle. The molecule can desorb instead, so this doesn't rank gases by how readily they react.", "rates": [{"celsius": 400, "log10_per_second": {"r²SCAN+rVV10": null, "HSE06-D3(BJ)": 5.1, "rev-vdW-DF2": null, "RPBE": null, "ωB97M-V": 3.3}}]}]}, "states": {"about": "All of these are r²SCAN+rVV10's, unless a key names another method. An atom's number is its place in the cell, and a bonded neighbour is any atom within about 1.3 times the sum of the covalent radii, which at a saddle can be a mere contact. Energies count from the surface before the step, with any arriving gas far away. An imaginary wavenumber is from DFT's curvature along a direction that the optimiser's model gave, so its size is a lower limit. Stiff vibrations are the harmonic ones above 1300 cm⁻¹, of the atoms around the reacting bonds alone. Bader's charges are left out where their basins were doubtful, and on a slab with covalent bonds between like atoms, where their signs can mislead. Löwdin's are on another scale, and are too positive by the electrons that their orbitals miss, as their mean shows. A slab's gap and edges are those of the whole thin slab at its k-points, surface states and underside included, so they aren't the material's own. Those points omit Γ, so they can overstate even the slab's gap, and serve only to compare states. Where a molecule has no bound empty level, its LUMO is a state of its box. The dipole is the whole cell's, and is positive where its positive end is on top.", "in_order": [{"state": "the surface before the step", "is": "a minimum", "lengths_Å": {"P4–H71": 1.42}, "stiff_vibrations_per_cm": [2394], "bonded_neighbours_Å": {"P4": "H71 1.42, P5 2.24, In14 2.64, In12 2.64", "H71": "P4 1.42"}, "loewdin_charges_e": {"P4": 0.06, "H71": 0.06, "mean of all atoms": 0.03}, "gap_eV": {"r²SCAN+rVV10": 1.47, "HSE06-D3(BJ)": 1.91}, "band_edges_from_the_vacuum_eV": {"r²SCAN+rVV10": {"highest_filled": -5.06, "lowest_empty": -3.59}, "HSE06-D3(BJ)": {"highest_filled": -5.31, "lowest_empty": -3.4}}, "dipole_e_Å": -0.2}, {"state": "the arriving gas", "is": "a molecule of AlC₃H₉", "lengths_Å": {"Al73–C74": 1.95}, "bonded_neighbours_Å": {"Al73": "C82 1.95, C78 1.95, C74 1.95", "C74": "H76 1.09, H77 1.09, H75 1.10, Al73 1.95"}, "loewdin_charges_e": {"Al73": 1.21, "C74": -0.89, "mean of all atoms": 0.03}, "homo_lumo_gap_eV": {"r²SCAN+rVV10": 5.76, "HSE06-D3(BJ)": 6.41}}, {"state": "the path's start", "is": "a minimum", "energy_eV": -1.11, "lengths_Å": {"C74–H71": 3.62, "Al73–C74": 1.97, "P4–H71": 1.42, "Al73–P4": 4.17}, "bonded_neighbours_Å": {"P4": "H71 1.42, P5 2.23, In14 2.65, In12 2.65", "H71": "P4 1.42", "Al73": "C74 1.97, C82 1.98, C78 2.01, P5 2.51", "C74": "H77 1.09, H76 1.10, H75 1.10, Al73 1.97"}, "loewdin_charges_e": {"P4": 0.06, "H71": 0.07, "Al73": 0.95, "C74": -0.86, "mean of all atoms": 0.03}, "gap_eV": {"r²SCAN+rVV10": 1.52, "HSE06-D3(BJ)": 1.97}, "dipole_e_Å": -0.51, "other_bonds_since_the_reactants": "P5–Al73 formed"}, {"state": "the saddle", "is": "a saddle", "energy_eV": -0.23, "lengths_Å": {"C74–H71": 1.5, "Al73–C74": 2.11, "P4–H71": 1.67, "Al73–P4": 3.33}, "angles_deg": {"Al73–C74–H71": 74, "P4–H71–C74": 165}, "imaginary_wavenumber_per_cm": 984, "bonded_neighbours_Å": {"P4": "H71 1.67, P5 2.23, In12 2.60, In14 2.61", "H71": "P4 1.67", "Al73": "C82 1.96, C78 1.97, C74 2.11, P5 2.46", "C74": "H77 1.09, H76 1.09, H75 1.11, Al73 2.11"}, "loewdin_charges_e": {"P4": -0.11, "H71": 0.16, "Al73": 0.97, "C74": -0.8, "mean of all atoms": 0.03}, "gap_eV": {"r²SCAN+rVV10": 1.48, "HSE06-D3(BJ)": 1.93}, "dipole_e_Å": -0.26, "other_bonds_since_the_reactants": "P5–Al73 formed"}, {"state": "the path's end", "is": "a minimum", "energy_eV": -1.19, "lengths_Å": {"C74–H71": 1.09, "Al73–C74": 2.85, "P4–H71": 2.99, "Al73–P4": 3.72}, "bonded_neighbours_Å": {"P4": "P5 2.23, In14 2.59, In12 2.59", "H71": "C74 1.09", "Al73": "C82 1.94, C78 1.96, P5 2.33", "C74": "H77 1.09, H76 1.09, H71 1.09, H75 1.10"}, "loewdin_charges_e": {"P4": -0.25, "H71": 0.2, "Al73": 0.98, "C74": -0.63, "mean of all atoms": 0.03}, "gap_eV": {"r²SCAN+rVV10": 1.44, "HSE06-D3(BJ)": 1.88}, "dipole_e_Å": 0.11, "other_bonds_since_the_reactants": "P5–Al73 formed"}, {"state": "the surface after the step", "is": "a minimum", "lengths_Å": {"Al73–P4": 3.74}, "bonded_neighbours_Å": {"P4": "P5 2.23, In14 2.58, In12 2.59", "Al73": "C82 1.94, C78 1.95, P5 2.31"}, "loewdin_charges_e": {"P4": -0.23, "Al73": 0.96, "mean of all atoms": 0.03}, "gap_eV": {"r²SCAN+rVV10": 1.44, "HSE06-D3(BJ)": 1.87}, "band_edges_from_the_vacuum_eV": {"r²SCAN+rVV10": {"highest_filled": -4.81, "lowest_empty": -3.37}, "HSE06-D3(BJ)": {"highest_filled": -5.06, "lowest_empty": -3.19}}, "dipole_e_Å": -0.03, "other_bonds_since_the_reactants": "P5–Al73 formed"}, {"state": "the leaving gas", "is": "a molecule of CH₄", "lengths_Å": {"C74–H71": 1.09}, "bonded_neighbours_Å": {"H71": "C74 1.09", "C74": "H76 1.09, H71 1.09, H75 1.09, H77 1.09"}, "loewdin_charges_e": {"H71": 0.21, "C74": -0.65, "mean of all atoms": 0.04}, "homo_lumo_gap_eV": {"r²SCAN+rVV10": 9.73, "HSE06-D3(BJ)": 10.18}}]}, "structures": {"about": "Positions in Å of the reacting groups and the atoms that hold them, with the vacuum along +z. The slab is periodic in its plane, so two bonded atoms may be printed a cell apart. The minima and saddles are r²SCAN+rVV10's.", "the path's start": "P4 6.68 5.19 15.46; P5 5.10 6.76 15.62; In12 5.68 3.03 14.29; In14 8.82 6.21 14.28; H71 6.93 4.95 16.83; Al73 4.08 7.45 17.81; C74 4.10 5.81 18.91; H75 3.47 5.92 19.80; H76 3.74 4.93 18.37; H77 5.11 5.58 19.27; C78 2.34 7.95 16.94; H79 1.71 8.50 17.66; H80 2.50 8.62 16.08; H81 1.74 7.10 16.60; C82 5.17 9.01 18.33; H83 6.22 8.74 18.50; H84 5.16 9.79 17.56; H85 4.81 9.47 19.25", "the saddle": "P4 6.72 5.15 15.59; P5 5.14 6.72 15.59; In12 5.73 3.11 14.31; In14 8.77 6.16 14.33; H71 6.34 5.07 17.22; Al73 5.10 6.71 18.05; C74 5.72 4.76 18.54; H75 5.31 5.11 19.51; H76 5.07 3.94 18.22; H77 6.70 4.37 18.81; C78 3.22 6.91 18.59; H79 3.09 6.93 19.67; H80 2.80 7.84 18.20; H81 2.59 6.09 18.21; C82 6.48 7.96 18.67; H83 7.46 7.78 18.20; H84 6.21 9.00 18.46; H85 6.63 7.88 19.75", "the path's end": "P4 6.80 5.09 15.81; P5 5.21 6.64 15.54; In12 5.80 3.18 14.37; In14 8.69 6.09 14.36; H71 4.78 4.97 18.01; Al73 4.57 7.44 17.63; C74 4.06 4.91 18.83; H75 3.26 5.65 18.76; H76 3.60 3.92 18.77; H77 4.58 5.03 19.78; C78 2.79 8.24 17.51; H79 2.48 8.78 18.41; H80 2.80 8.97 16.69; H81 2.01 7.52 17.27; C82 5.90 7.76 19.01; H83 6.76 7.09 18.90; H84 6.27 8.79 18.95; H85 5.50 7.63 20.02"}, "run_times": ["relaxations with the learned potential PET-MAD and D3(BJ) (72 atoms): 21 s on 8 vCPUs (AMD EPYC).", "search for the step's paths with the learned potential PET-MAD and D3(BJ), 2 runs (85 atoms): 1,046 to 1,241 s each on 16 vCPUs (AMD EPYC).", "r²SCAN+rVV10 relaxation in our DFT code, with the learned potential PET-MAD choosing the steps, 10 runs (72 to 85 atoms): 38 to 427 s each on 16 vCPUs (AMD EPYC, Intel Xeon).", "r²SCAN+rVV10 single point in our DFT code, with a search for lower electronic states, 13 runs (72 to 85 atoms): 74 to 247 s each on 16 vCPUs (AMD EPYC, Intel Xeon, Intel Xeon 6975P-C).", "r²SCAN+rVV10 relaxation of a molecule in our DFT code, with the learned potential PET-MAD choosing the steps, 2 runs (5 to 13 atoms): 23 to 25 s each on 8 vCPUs (AMD EPYC, AMD EPYC 9755).", "r²SCAN+rVV10 single point of a molecule in our DFT code, with a search for lower electronic states, 2 runs (5 to 13 atoms): 24 to 32 s each on 8 vCPUs (AMD EPYC, AMD EPYC 9755).", "r²SCAN+rVV10 search for saddles and their ends in our DFT code, with the learned potential PET-MAD choosing the steps (85 atoms): 632 s on 16 vCPUs (AMD EPYC).", "search for the lowest product with the learned potential PET-MAD and D3(BJ), 2 runs (85 atoms): 238 to 281 s each on 16 vCPUs (AMD EPYC).", "rev-vdW-DF2 single point in our DFT code, with a search for lower electronic states, 3 runs (72 to 80 atoms): 45 to 219 s each on 16 vCPUs (AMD EPYC).", "RPBE single point in our DFT code, with a search for lower electronic states, 3 runs (72 to 80 atoms): 36 to 55 s each on 16 vCPUs (AMD EPYC).", "HSE06-D3(BJ) single point in our DFT code, with a search for lower electronic states, 2 runs (80 atoms): 21 to 32 s each on one H100.", "ωB97M-V single point in our DFT code, with a search for lower electronic states, 2 runs (80 atoms): 59 to 61 s each on one H100.", "rev-vdW-DF2 single point of a molecule in our DFT code, with a search for lower electronic states, 2 runs (5 to 13 atoms): 16 s each on 8 vCPUs (AMD EPYC, AMD EPYC 9755).", "RPBE single point of a molecule in our DFT code, with a search for lower electronic states, 2 runs (5 to 13 atoms): 9 to 10 s each on 8 vCPUs (AMD EPYC, AMD EPYC 9755).", "HSE06-D3(BJ) single point of a molecule in our DFT code, with a search for lower electronic states, 2 runs (5 to 13 atoms): 16 to 24 s each on 8 vCPUs (AMD EPYC, AMD EPYC 9755).", "ωB97M-V single point of a molecule in our DFT code, with a search for lower electronic states, 2 runs (5 to 13 atoms): 51 to 54 s each on 8 vCPUs (AMD EPYC, AMD EPYC 9755).", "HSE06-D3(BJ) single point in our DFT code, with a search for lower electronic states (72 atoms): 21 s on one H200.", "ωB97M-V single point in our DFT code, with a search for lower electronic states (72 atoms): 55 s on one H200.", "rev-vdW-DF2 single points on 4 structures in our DFT code, with a search for lower electronic states (85 atoms): 343 s on 16 vCPUs (Intel Xeon).", "RPBE single points on 4 structures in our DFT code, with a search for lower electronic states (85 atoms): 328 s on 16 vCPUs (Intel Xeon).", "HSE06-D3(BJ) single points on 4 structures in our DFT code, with a search for lower electronic states (85 atoms): 3,718 s on 16 vCPUs (Intel Xeon).", "ωB97M-V single points on 4 structures in our DFT code, with a search for lower electronic states (85 atoms): 27,180 s on 16 vCPUs (Intel Xeon).", "r²SCAN+rVV10 force constants by finite differences in our DFT code, 5 runs (72 to 85 atoms): 269 to 1,713 s each on 16 vCPUs (AMD EPYC, Intel Xeon).", "r²SCAN+rVV10 force constants by finite differences in our DFT code, 2 runs (5 to 13 atoms): 106 to 209 s each on 8 vCPUs (AMD EPYC, AMD EPYC 9755)."]}